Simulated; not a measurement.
{"formula": "La2MgSiO6", "space_group": "R-3", "property": "band gap", "method": {"name": "HSE06, without phonons or spin–orbit coupling, but for the values that name the coupling", "program": "dft", "known_error": "In our tests on crystals other than halides to which it gave 4 to 6 eV, HSE06 missed 14 measured band gaps by 0.4 eV on average, nearly always too narrow, and 28 edges of absorption by as much, either way."}, "notes": ["Coordinates of k are in the reciprocal axes of the conventional cell."], "values": {"band_gap_eV": 5.41, "gap_type": "indirect", "valence_top_at": "zone-boundary point k = (0, 0.5, 1)", "conduction_bottom_at": "Γ", "least_direct_gap_eV": 5.61, "least_direct_gap_at": "Γ", "band_gap_with_spin_orbit_eV": 5.41}, "structure": {"cell": {"a": 5.399, "c": 13.144}, "sites": [["La", "6c", 0, 0, 0.2502], ["Mg", "3a", 0, 0, 0], ["Si", "3b", 0, 0, 0.5], ["O", "18f", 0.0219, 0.4745, 0.2452]], "relaxed_in": "r²SCAN", "starting_structure": "a calculated one from the Alexandria database"}, "ground_state": {"method": "r²SCAN", "program": "dft", "energy_above_hull_meV_per_atom": 38, "band_gap_eV": 4.44, "magnetic_order": "none"}, "notes_on_the_results": {"notes": ["Spin–orbit coupling doesn't change the gap in r²SCAN on this structure, and so is taken not to change HSE06's."]}, "run_times": {"this_property": ["HSE06 single point with band energies (10 atoms, 4×4×4 k-mesh, bands at 1 k-point): 8 s on 16 vCPUs (AMD EPYC).", "r²SCAN+SOC single point with band energies (10 atoms, 98 k-points, with a search for the band edges over many further k-points): 7 s on 16 vCPUs (AMD EPYC).", "Together these used 4.0 vCPU-minutes.", "Of these, the runs added for a study of the band edges with spin–orbit coupling (methods run: r²SCAN+SOC) used 1.9 vCPU-minutes.", "A calculation may also rest on runs that weren't added for it."]}}